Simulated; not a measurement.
{"material": "Zr on diamond(111)", "family": "contacts to diamond", "design": {"semiconductor": "diamond", "face": "(111)", "contact": "Zr", "termination": null}, "name": "Zr on diamond(111)", "semiconductor": "diamond", "semiconductor_face": "(111)", "contact": "Zr", "contact_structure": "hcp", "contact_space_group": "P6_3/mmc", "spin": "none, so any magnetic order is left out", "terminating_element": null, "segregated_element": null, "method": "Periodic cells of alternating semiconductor and contact, each with two interfaces and its own orientation of the contact, which takes the strain. The learned potential PET-MAD chose each cell's endings and arrangement. Our DFT code then relaxed all but the semiconductor's middle in r²SCAN (PAW, 480 eV). A barrier joins r²SCAN's Fermi level to the bulk's HSE06 band edges through the electrostatic potential in that middle, with spin–orbit coupling in the valence edge. It and the interface energy are means of the cell's two interfaces. The interface energy is against the bulk semiconductor and the strained contact, whose strain energy is the learned potential's, at the chemical potentials given, which are in the middle of any range that is left free, and against the pure element for any added atoms. That with no reservoir has each cell at the potentials that favour it least, of those that the two crystals allow. A relaxation has settled once its forces are under 0.12 eV/Å and the next step promises under 0.03 eV, or once they are under 0.35 eV/Å and two steps have gained under 0.03 eV.", "check_against_measurements": {"summary": "This method failed its comparison with measurements on such contacts. Against published hole barriers of 38 contacts on bare or terminated diamond, it was 0.62 eV off (root mean square), and 0.31 eV too high on average. The difference between two contacts or terminations was 0.66 eV off, which ties with the 0.67 eV of predicting none. Compounds and interface energies are unchecked. That comparison came before terminated faces were made to keep their order, and a rerun of most of those cases was no better. The calculated gap is 5.30 eV, against a measured 5.47 (as quoted by Baumann and Nemanich, Journal of Applied Physics 83, 2072, 1998). So these values are this method's, and aren't known to be a real contact's.", "properties": {}}, "notes": ["with one cell, the barrier is that of the arrangement found, and another search could give a different one", "every interface is clean and at 0 K; the search lets the outer 3 to 4 Å of each crystal mix, which for a reactive metal can take up most or all of the contact, as that may be only 11 Å thick", "the search is short and can miss the lowest arrangement, and the barriers have no image lowering or band bending", "the k-mesh is shifted to leave out the zone's centre, so states at a band's very edge aren't sampled; a negative barrier means that the Fermi level lies in the band, and its size is rough", "VASP supplied the band edges' small steps from the k-mesh to the true extrema, and the spin–orbit shift"], "electron_barrier_eV": 4.06, "hole_barrier_eV": 1.24, "hse06_band_gap_eV": 5.3, "interface_energy_J_per_m2": 0.4, "interface_energy_with_no_reservoir_J_per_m2": 0.4, "values_are": "means over the cells", "cells_without_a_result": 0, "barrier_standard_error_eV": 0.14, "barrier_standard_error_is": "from the 0.14 eV by which such a contact's cells usually scatter", "chemical_potentials_against_the_elements_eV": {"C": 0.0, "Zr": 0.0}, "cells": [{"contact_face": "(0001)", "contact_strains_percent": [2.7, 2.7], "area_angstrom2": 38.4, "formula": "C129Zr24", "electron_barrier_eV": 4.06, "hole_barrier_eV": 1.24, "interface_energy_J_per_m2": 0.4, "k_mesh": [6, 6, 1], "largest_force_eV_per_angstrom": 0.169, "relaxation_settled": true, "thickest_mixed_layer_angstrom": 1.3, "contact_atoms": 24, "contact_atoms_over_3.6_angstrom_from_the_semiconductors": 9, "structure_from_the_learned_potential": {"lattice_angstrom": [[-1.259, 6.541, 0.0], [-5.035, -4.361, 0.0], [-3.047, 1.135, 33.852]], "species": ["Zr", "Zr", "Zr", "Zr", "C", "C", "Zr", "Zr", "Zr", "Zr", "C", "C", "C", "C", "C", "C", "C", "C", "C", "C", "C", "C", "C", "C", "C", "C", "C", "C", "C", "C", "C", "C", "C", "C", "C", "C", "C", "C", "C", "C", "C", "C", "C", "C", "C", "C", "C", "C", "C", "C", "C", "C", "C", "C", "C", "C", "C", "C", "C", "C", "C", "C", "C", "C", "C", "C", "C", "C", "C", "C", "C", "C", "C", "C", "C", "C", "C", "C", "C", "C", "C", "C", "C", "C", "C", "C", "C", "C", "C", "C", "C", "C", "C", "C", "C", "C", "C", "C", "C", "C", "C", "C", "C", "C", "C", "C", "C", "C", "C", "C", "C", "C", "C", "C", "C", "C", "C", "C", "C", "C", "C", "C", "C", "C", "C", "C", "C", "C", "C", "C", "C", "C", "C", "C", "C", "C", "Zr", "Zr", "Zr", "Zr", "C", "Zr", "Zr", "Zr", "Zr", "Zr", "Zr", "Zr", "Zr", "Zr", "Zr", "Zr", "Zr"], "cartesian_positions_angstrom": [[-5.67, 2.564, -13.125], [-3.181, 4.718, -13.095], [-4.967, -0.801, -13.083], [-2.448, 1.398, -13.067], [-0.603, 1.744, -11.744], [-3.178, -0.322, -11.743], [-1.313, -0.14, -10.488], [-4.448, 1.232, -10.474], [-3.782, -2.139, -10.457], [-1.642, 3.273, -10.445], [-1.252, 5.085, -8.53], [-2.508, -1.44, -8.508], [-5.028, 2.899, -8.508], [-5.044, -1.458, -8.505], [-1.271, 0.758, -8.438], [-2.539, 2.888, -8.436], [-3.76, 0.713, -8.428], [-5.032, 1.455, -8.015], [-1.258, -0.719, -8.02], [-1.257, 3.628, -8.013], [-3.775, 3.637, -7.996], [-5.038, -2.911, -7.997], [-3.775, -0.729, -7.989], [-2.524, 1.455, -7.944], [-5.031, 1.449, -6.424], [-1.254, -0.725, -6.426], [-1.258, 3.636, -6.426], [-5.032, -2.906, -6.419], [-3.774, -0.738, -6.413], [-3.779, 3.639, -6.416], [-2.521, 1.459, -6.4], [-2.514, 4.363, -5.919], [-5.033, -0.007, -5.915], [0.005, 0.0, -5.919], [-1.257, 2.182, -5.907], [-2.514, 0.001, -5.911], [-3.78, 2.184, -5.903], [-3.779, -2.186, -5.904], [-2.519, 4.361, -4.369], [-6.295, 2.179, -4.368], [-2.512, -0.003, -4.367], [-5.037, 0.0, -4.364], [-3.78, 2.177, -4.362], [-3.778, -2.18, -4.364], [-1.257, 2.182, -4.361], [-5.036, -1.454, -3.851], [-1.262, 5.088, -3.852], [-3.774, 0.721, -3.852], [-5.037, 2.908, -3.849], [-1.256, 0.727, -3.855], [-2.519, 2.908, -3.855], [-2.519, -1.454, -3.853], [-5.036, -1.454, -2.313], [-1.259, 5.088, -2.313], [-3.777, 0.727, -2.313], [-5.036, 2.907, -2.313], [-1.259, 0.727, -2.313], [-2.518, 2.907, -2.313], [-2.518, -1.454, -2.313], [-3.777, -0.727, -1.799], [-5.036, 1.454, -1.799], [-2.518, 1.454, -1.799], [-3.777, 3.634, -1.799], [-5.036, -2.907, -1.799], [-1.259, 3.634, -1.799], [-1.259, -0.727, -1.799], [-3.777, -0.727, -0.257], [-5.036, 1.454, -0.257], [-2.518, 1.454, -0.257], [-3.777, 3.634, -0.257], [-5.036, -2.907, -0.257], [-1.259, 3.634, -0.257], [-1.259, -0.727, -0.257], [-2.518, 0.0, 0.257], [-3.777, 2.18, 0.257], [-1.259, 2.18, 0.257], [-2.518, 4.361, 0.257], [-3.777, -2.18, 0.257], [-5.036, 0.0, 0.257], [-1.259, 6.541, 0.257], [-2.518, 0.0, 1.799], [-3.777, 2.18, 1.799], [-1.259, 2.18, 1.799], [-2.518, 4.361, 1.799], [-3.777, -2.18, 1.799], [-5.036, 0.0, 1.799], [-1.259, 6.541, 1.799], [-1.259, 0.727, 2.313], [-2.518, 2.907, 2.313], [-5.036, -1.454, 2.313], [-1.259, 5.088, 2.313], [-2.518, -1.454, 2.313], [-3.777, 0.727, 2.313], [-5.036, 2.907, 2.313], [-1.257, 0.73, 3.849], [-2.526, 2.904, 3.853], [-5.043, -1.442, 3.854], [-1.261, 5.092, 3.855], [-2.521, -1.451, 3.856], [-3.776, 0.734, 3.849], [-5.041, 2.904, 3.854], [-5.039, -2.9, 4.361], [-3.78, -0.718, 4.361], [-2.515, 1.452, 4.369], [-3.78, 3.635, 4.364], [-1.262, -0.723, 4.359], [-5.037, 1.453, 4.37], [-1.27, 3.638, 4.364], [-5.035, -2.914, 5.902], [-3.778, -0.724, 5.905], [-2.516, 1.453, 5.908], [-3.779, 3.632, 5.908], [-1.264, -0.726, 5.908], [-5.038, 1.453, 5.917], [-1.264, 3.634, 5.914], [-3.78, -2.179, 6.401], [-2.521, 4.365, 6.42], [-3.772, 2.173, 6.413], [-5.041, -4.367, 6.418], [-2.518, 0.006, 6.414], [-5.04, -0.0, 6.42], [-1.261, 2.178, 6.412], [-3.768, -2.181, 7.945], [-3.776, 2.175, 7.986], [-2.51, -0.0, 7.985], [-1.259, 2.187, 7.986], [-5.03, -4.356, 8.009], [-2.514, 4.361, 8.012], [-5.036, -0.01, 8.008], [-5.009, 2.92, 8.432], [-2.53, -1.442, 8.429], [-5.026, -1.49, 8.436], [-1.241, 0.732, 8.493], [-3.78, 0.706, 8.497], [-2.53, 2.918, 8.499], [-1.254, 5.095, 8.534], [-2.497, 1.399, 10.385], [-4.907, -0.476, 10.432], [-4.651, -3.941, 10.447], [-3.066, 4.541, 10.469], [-3.059, -0.396, 11.701], [-4.249, 1.174, 13.0], [-1.23, -0.028, 13.03], [-1.737, 3.222, 13.04], [-3.71, -2.084, 13.065], [-2.402, 1.476, 15.588], [-4.944, -0.659, 15.596], [-3.049, 4.724, 15.603], [-5.576, 2.58, 15.632], [-1.149, 0.023, 18.141], [-3.686, -2.134, 18.15], [-1.776, 3.293, 18.158], [-4.29, 1.125, 18.165]]}, "structure_relaxed_in_r2scan": {"lattice_angstrom": [[-1.259, 6.541, 0.0], [-5.035, -4.361, 0.0], [-3.001, 1.058, 33.729]], "species": ["Zr", "Zr", "Zr", "Zr", "C", "C", "Zr", "Zr", "Zr", "Zr", "C", "C", "C", "C", "C", "C", "C", "C", "C", "C", "C", "C", "C", "C", "C", "C", "C", "C", "C", "C", "C", "C", "C", "C", "C", "C", "C", "C", "C", "C", "C", "C", "C", "C", "C", "C", "C", "C", "C", "C", "C", "C", "C", "C", "C", "C", "C", "C", "C", "C", "C", "C", "C", "C", "C", "C", "C", "C", "C", "C", "C", "C", "C", "C", "C", "C", "C", "C", "C", "C", "C", "C", "C", "C", "C", "C", "C", "C", "C", "C", "C", "C", "C", "C", "C", "C", "C", "C", "C", "C", "C", "C", "C", "C", "C", "C", "C", "C", "C", "C", "C", "C", "C", "C", "C", "C", "C", "C", "C", "C", "C", "C", "C", "C", "C", "C", "C", "C", "C", "C", "C", "C", "C", "C", "C", "C", "Zr", "Zr", "Zr", "Zr", "C", "Zr", "Zr", "Zr", "Zr", "Zr", "Zr", "Zr", "Zr", "Zr", "Zr", "Zr", "Zr"], "cartesian_positions_angstrom": [[-5.784, 2.658, -13.111], [-3.248, 4.847, -13.059], [-5.12, -0.723, -12.986], [-2.616, 1.492, -12.987], [-0.705, 1.776, -11.719], [-3.285, -0.286, -11.708], [-1.434, -0.121, -10.488], [-4.568, 1.175, -10.456], [-3.862, -2.153, -10.436], [-1.734, 3.276, -10.43], [-1.264, 5.093, -8.527], [-2.514, -1.447, -8.505], [-5.026, 2.899, -8.508], [-5.055, -1.444, -8.488], [-1.272, 0.758, -8.433], [-2.547, 2.89, -8.411], [-3.748, 0.718, -8.435], [-5.035, 1.454, -8.011], [-1.262, -0.716, -8.006], [-1.272, 3.639, -7.994], [-3.78, 3.636, -7.991], [-5.041, -2.91, -8.01], [-3.778, -0.724, -7.997], [-2.522, 1.457, -7.953], [-5.044, 1.452, -6.425], [-1.261, -0.727, -6.425], [-1.266, 3.642, -6.417], [-5.035, -2.899, -6.42], [-3.786, -0.734, -6.416], [-3.792, 3.639, -6.416], [-2.525, 1.454, -6.398], [-2.529, 4.364, -5.918], [-5.042, 0.0, -5.917], [-0.004, 0.004, -5.925], [-1.263, 2.185, -5.916], [-2.525, -0.002, -5.916], [-3.787, 2.183, -5.912], [-3.784, -2.179, -5.906], [-2.524, 4.364, -4.368], [-6.299, 2.183, -4.368], [-2.521, -0.0, -4.368], [-5.041, 0.0, -4.364], [-3.781, 2.182, -4.365], [-3.784, -2.181, -4.36], [-1.261, 2.186, -4.368], [-5.04, -1.452, -3.853], [-1.264, 5.09, -3.858], [-3.781, 0.727, -3.857], [-5.04, 2.906, -3.855], [-1.264, 0.731, -3.859], [-2.521, 2.911, -3.856], [-2.525, -1.452, -3.855], [-5.036, -1.454, -2.313], [-1.259, 5.088, -2.313], [-3.777, 0.727, -2.313], [-5.036, 2.907, -2.313], [-1.259, 0.727, -2.313], [-2.518, 2.907, -2.313], [-2.518, -1.454, -2.313], [-3.777, -0.727, -1.799], [-5.036, 1.454, -1.799], [-2.518, 1.454, -1.799], [-3.777, 3.634, -1.799], [-5.036, -2.907, -1.799], [-1.259, 3.634, -1.799], [-1.259, -0.727, -1.799], [-3.777, -0.727, -0.257], [-5.036, 1.454, -0.257], [-2.518, 1.454, -0.257], [-3.777, 3.634, -0.257], [-5.036, -2.907, -0.257], [-1.259, 3.634, -0.257], [-1.259, -0.727, -0.257], [-2.518, 0.0, 0.257], [-3.777, 2.18, 0.257], [-1.259, 2.18, 0.257], [-2.518, 4.361, 0.257], [-3.777, -2.18, 0.257], [-5.036, 0.0, 0.257], [-1.259, 6.541, 0.257], [-2.518, 0.0, 1.799], [-3.777, 2.18, 1.799], [-1.259, 2.18, 1.799], [-2.518, 4.361, 1.799], [-3.777, -2.18, 1.799], [-5.036, 0.0, 1.799], [-1.259, 6.541, 1.799], [-1.259, 0.727, 2.313], [-2.518, 2.907, 2.313], [-5.036, -1.454, 2.313], [-1.259, 5.088, 2.313], [-2.518, -1.454, 2.313], [-3.777, 0.727, 2.313], [-5.036, 2.907, 2.313], [-1.258, 0.728, 3.854], [-2.519, 2.907, 3.854], [-5.036, -1.457, 3.858], [-1.26, 5.089, 3.857], [-2.518, -1.452, 3.857], [-3.776, 0.725, 3.855], [-5.031, 2.909, 3.857], [-5.035, -2.912, 4.368], [-3.778, -0.727, 4.369], [-2.517, 1.452, 4.359], [-3.772, 3.636, 4.369], [-1.259, -0.726, 4.366], [-5.035, 1.453, 4.365], [-1.259, 3.634, 4.364], [-5.039, -2.905, 5.916], [-3.774, -0.722, 5.917], [-2.517, 1.456, 5.903], [-3.772, 3.635, 5.916], [-1.256, -0.723, 5.918], [-5.032, 1.456, 5.917], [-1.26, 3.636, 5.916], [-3.775, -2.179, 6.404], [-2.512, 4.366, 6.422], [-3.768, 2.177, 6.415], [-5.034, -4.36, 6.42], [-2.512, 0.01, 6.414], [-5.038, 0.004, 6.423], [-1.268, 2.181, 6.417], [-3.777, -2.179, 7.962], [-3.778, 2.184, 7.991], [-2.518, -0.002, 7.994], [-1.261, 2.189, 7.997], [-5.03, -4.358, 8.001], [-2.524, 4.369, 8.002], [-5.038, -0.006, 8.001], [-5.01, 2.922, 8.428], [-2.542, -1.44, 8.437], [-5.034, -1.485, 8.443], [-1.251, 0.73, 8.484], [-3.777, 0.721, 8.484], [-2.531, 2.926, 8.492], [-1.26, 5.093, 8.53], [-2.513, 1.447, 10.395], [-4.888, -0.47, 10.438], [-4.607, -3.941, 10.445], [-3.048, 4.6, 10.479], [-3.053, -0.382, 11.693], [-4.305, 1.12, 12.926], [-1.248, -0.028, 12.993], [-1.778, 3.241, 13.05], [-3.731, -2.132, 12.974], [-2.411, 1.543, 15.577], [-4.924, -0.623, 15.551], [-3.063, 4.782, 15.585], [-5.588, 2.613, 15.559], [-1.202, 0.001, 18.08], [-3.736, -2.154, 18.059], [-1.811, 3.314, 18.083], [-4.349, 1.138, 18.066]]}}], "run_times": ["structure search with the learned potential PET-MAD (153 atoms): 608 s on 16 vCPUs (Intel Xeon).", "r²SCAN relaxation in our DFT code (153 atoms): 203 s on 16 vCPUs (Intel Xeon).", "r²SCAN single point in our DFT code (153 atoms): 653 s on 16 vCPUs (Intel Xeon)."]}